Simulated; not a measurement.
{"formula": "ZrAs2", "space_group": "P4/nmm", "property": "relaxed structure and formation energy", "method": {"name": "r²SCAN", "program": "dft", "known_error": "On compounds other than oxides and halides in our tests, it missed measured formation enthalpies by 0.06 eV per atom and volumes by 1.6% on average. Its competing phases and elements may have used any of our builds. Put on one zero, their energies agreed within 0.13 meV per atom in nine of ten, but about one magnetic run in fifty ended in another state."}, "notes": ["A learned potential took the relaxation's first steps, and DFT finished it. No distortion of lower symmetry was looked for, except any that an order of spins or orbitals brings, so the crystal may be unstable against one.", "The hull is built from a list of measured and predicted phases of these elements, in the same method. Most of those were relaxed by a learned potential and then loosely by DFT, which in a few left the potential's cell as it was.", "In our tests the cohesive energies of 22 transition metals missed by 0.4 eV per atom on average, and a compound carries its elements' errors in proportion.", "The states at the Fermi level are averaged over about 0.1 eV.", "A label such as As1 counts that element's sites, in the structure's order.", "The formation energy is relative to ω-Zr (lower in r²SCAN than its usual form) and black As (not its usual form)."], "structure": {"origin_choice": 2, "cell": {"a": 3.762, "c": 8.171}, "sites": [["Zr", "2c", 0.25, 0.25, 0.2688], ["As", "2a", 0.75, 0.25, 0], ["As", "2c", 0.25, 0.25, 0.619]], "relaxed_in": "r²SCAN", "before_relaxation": {"source": "a calculated one from the Alexandria database", "space_group": "P4/nmm", "origin_choice": 2, "cell": {"a": 3.784, "c": 8.198}, "sites": [["Zr", "2c", 0.25, 0.25, 0.2671], ["As", "2a", 0.75, 0.25, 0], ["As", "2c", 0.25, 0.25, 0.6199]]}}, "values": {"formation_energy_eV_per_atom": -0.934, "energy_above_hull_meV_per_atom": 25, "cohesive_energy_eV_per_atom": 4.74, "band_gap_eV": 0.0, "states_at_fermi_level_per_eV_per_atom": 0.34, "unenhanced_sommerfeld_coefficient_mJ_per_K2_per_mol_of_atoms": 0.79, "density_g_per_cm3": 6.92, "volume_Å3_per_atom": 19.27, "magnetic_order": "none", "dimensions_of_bonding": 3, "is_polar": false, "nearest_neighbours_Å": {"As–As": 2.66, "Zr–As": 2.81}, "neighbours": {"Zr": "9 As (4 at 2.81, 1 at 2.86 and 4 at 2.89 Å)", "As1": "4 As at 2.66 Å and 4 Zr at 2.89 Å", "As2": "5 Zr (4 at 2.81 and 1 at 2.86 Å)"}, "shortest_distances_of_other_pairs_Å": {"Zr–Zr": 3.76}, "lowest_mixture_of_other_formulas": [{"formula": "ZrAs", "space_group": "P6_3/mmc", "share_of_atoms": 0.667, "formation_energy_eV_per_atom": -1.332, "structure_is_from": "the Materials Project"}, {"formula": "As", "share_of_atoms": 0.333}], "energy_above_that_mixture_meV_per_atom": -46}, "measured": ["Measured on ZrAs2 (Pnma): volume 18.87 Å³/atom (diffraction)."], "notes_on_the_results": {"notes": ["Through its 9 As, Zr shares faces with 4 Zr, edges with 8 Zr, and corners with 4 Zr.", "The crystal lies 25 meV per atom above another structure of this formula, a measured one (COD 1530914) in space group Pnma. That structure has a formation energy of −0.959 eV per atom and 19.2 Å³ per atom, and is listed with 12 atoms in its primitive cell. On its own mesh of k-points, that structure's gap is zero in r²SCAN.", "No lower state came from starting with parallel spins."]}, "run_times": {"relaxation_and_ground_state": ["The learned potential PET-MAD, first guess at the structure, which DFT may not use (6 atoms): 13 s on 4 vCPUs (AMD EPYC).", "r²SCAN single point, 5 runs (6 atoms): from 6 s (72 k-points, spin-polarised) to 10 s (294 k-points, spin-polarised, light settings) on 4 vCPUs, summing to 36 s.", "r²SCAN relaxation (6 atoms, 300 k-points, 5 steps): 10 s on 4 vCPUs (AMD EPYC).", "r²SCAN relaxation (6 atoms, 726 k-points, 4 steps): 5 s on 16 vCPUs (AMD EPYC).", "r²SCAN single point with band energies (6 atoms, 384 k-points, bands at 198 k-points): 9 s on 4 vCPUs (AMD EPYC).", "Together these used 5.9 vCPU-minutes."]}}